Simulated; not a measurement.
{"formula": "LiAgGeF6", "space_group": "P-31c", "property": "band gap", "method": {"name": "HSE06, without phonons or spin–orbit coupling, but for the values that name the coupling", "program": "dft"}, "structure": {"cell": {"a": 5.09, "c": 10.406}, "sites": [["Li", "2c", "1/3", "2/3", 0.25], ["Ag", "2b", 0, 0, 0], ["Ge", "2d", "2/3", "1/3", 0.25], ["F", "12i", 0.0308, 0.3858, 0.6516]], "relaxed_in": "r²SCAN", "starting_structure": "a calculated one from the Alexandria database"}, "values": {"band_gap_eV": 4.62, "gap_type": "direct", "valence_top_at": "Γ", "conduction_bottom_at": "Γ", "least_direct_gap_eV": 4.62, "band_gap_with_spin_orbit_eV": 4.52}, "ground_state": {"method": "r²SCAN", "program": "dft", "energy_above_hull_meV_per_atom": 7, "band_gap_eV": 3.05, "magnetic_order": "none"}, "notes_on_the_results": {"notes": ["The gap with spin–orbit coupling is HSE06's, less the 0.10 eV that the coupling takes from the gap in r²SCAN on this structure."], "on_the_method": {"known_error": "In our tests on ten ionic halides to which it gave 4 to 6 eV, HSE06 was 1.1 to 2.6 eV narrower than the measured band gap."}}, "run_times": {"this_property": ["HSE06 single point with band energies (18 atoms, 32 k-points, bands at 2 k-points): 15 s on 16 vCPUs (AMD EPYC).", "r²SCAN+SOC single point with band energies (18 atoms, 48 k-points, with a search for the band edges over many further k-points): 14 s on 16 vCPUs (AMD EPYC).", "Together these used 7.7 vCPU-minutes.", "Of these, the runs added for a study of the band edges with spin–orbit coupling (methods run: r²SCAN+SOC) used 3.7 vCPU-minutes.", "A calculation may also rest on runs that weren't added for it."]}}